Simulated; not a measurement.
{"formula": "AgAu5Zn4", "space_group": "P4/mmm", "property": "relaxed structure and formation energy", "method": {"name": "r²SCAN", "program": "dft", "known_error": "On alloys and other crystals with few anions or none in our tests, it missed measured formation enthalpies by 0.05 eV per atom and volumes by 1.5% on average. Its competing phases and elements may have used any of our builds. Put on one zero, their energies agreed within 0.13 meV per atom in nine of ten, but about one magnetic run in fifty ended in another state."}, "notes": ["The values with spin–orbit coupling rest on a further run, with no atom moved. All the others leave it out.", "The hull is built from a list of measured and predicted phases of these elements, in the same method. Most of those were relaxed by a learned potential and then loosely by DFT, which in a few left the potential's cell as it was.", "In our tests the cohesive energies of 22 transition metals missed by 0.4 eV per atom on average, and a compound carries its elements' errors in proportion.", "The states at the Fermi level are averaged over about 0.1 eV.", "A label such as Au1 counts that element's sites, in the structure's order.", "The formation energy is relative to fcc Ag, fcc Au and hcp Zn.", "Our list of phases has no other structure of this formula, so none was compared."], "values": {"formation_energy_eV_per_atom": -0.196, "energy_above_hull_meV_per_atom": 8, "cohesive_energy_eV_per_atom": 2.78, "band_gap_eV": 0.0, "states_at_fermi_level_per_eV_per_atom": 0.24, "unenhanced_sommerfeld_coefficient_mJ_per_K2_per_mol_of_atoms": 0.56, "density_g_per_cm3": 14.08, "volume_Å3_per_atom": 15.98, "magnetic_order": "none", "formation_energy_with_spin_orbit_eV_per_atom": -0.201, "band_gap_with_spin_orbit_eV": 0.0, "states_at_fermi_level_with_spin_orbit_per_eV_per_atom": 0.25, "dimensions_of_bonding": 3, "is_polar": false, "nearest_neighbours_Å": {"Au–Zn": 2.69, "Ag–Au": 2.9}, "neighbours": {"Ag": "8 Au at 2.90 Å and 4 Ag at 3.07 Å", "Au1": "8 Zn at 2.73 Å and 4 Au at 3.07 Å", "Au2": "4 Zn at 2.69 Å, 4 Ag at 2.90 Å and 4 Au at 3.07 Å", "Au3": "8 Zn at 2.73 Å and 4 Au at 3.07 Å", "Zn1": "8 Au (4 at 2.69 and 4 at 2.73 Å) and 4 Zn at 3.07 Å", "Zn2": "8 Au at 2.73 Å and 4 Zn at 3.07 Å"}, "shortest_distances_of_other_pairs_Å": {"Ag–Zn": 3.52}, "lowest_mixture_of_other_formulas": [{"formula": "AuZn", "space_group": "P2_13", "share_of_atoms": 0.6, "formation_energy_eV_per_atom": -0.232, "structure_is_by_analogy": true}, {"formula": "AgAu2Zn", "space_group": "P4/mmm", "share_of_atoms": 0.4, "formation_energy_eV_per_atom": -0.162, "structure_is_by_analogy": true}], "energy_above_that_mixture_meV_per_atom": 8}, "structure": {"cell": {"a": 3.066, "c": 16.991}, "sites": [["Ag", "1a", 0, 0, 0], ["Au", "1d", 0.5, 0.5, 0.5], ["Au", "2h", 0.5, 0.5, 0.1136], ["Au", "2h", 0.5, 0.5, 0.305], ["Zn", "2g", 0, 0, 0.207], ["Zn", "2g", 0, 0, 0.4024]], "relaxed_in": "r²SCAN", "before_relaxation": {"source": "a calculated one from the Alexandria database", "space_group": "P4/mmm", "cell": {"a": 3.193, "c": 16.256}, "sites": [["Ag", "1a", 0, 0, 0], ["Au", "1d", 0.5, 0.5, 0.5], ["Au", "2h", 0.5, 0.5, 0.1142], ["Au", "2h", 0.5, 0.5, 0.305], ["Zn", "2g", 0, 0, 0.2064], ["Zn", "2g", 0, 0, 0.4031]]}}, "notes_on_the_results": {"notes": ["DFT reaches this structure both by itself and after a learned potential has taken the relaxation's first steps. No distortion of lower symmetry was looked for, except any that an order of spins or orbitals brings, so the crystal may be unstable against one.", "The AuZn in the mixture lies 10 meV per atom below a measured form, which is in space group Pm-3m (COD 1510322).", "No lower state came from starting with parallel spins."]}, "run_times": {"relaxation_and_ground_state": ["The learned potential PET-MAD, first guess at the structure, which DFT may not use (10 atoms): 11 s on 4 vCPUs (Intel Xeon).", "r²SCAN single point, 6 runs (10 atoms): from 10 s (256 k-points, light settings) to 21 s (576 k-points) on 4 vCPUs (AMD EPYC), summing to 93 s.", "r²SCAN relaxation, 4 runs (10 atoms): from 7 s (288 k-points, 2 steps) to 24 s (576 k-points, 11 steps) on 16 vCPUs (AMD EPYC), summing to 62 s.", "r²SCAN relaxation (10 atoms, 98 k-points, 7 steps): 18 s on 4 vCPUs (AMD EPYC).", "r²SCAN single point with band energies (10 atoms, 324 k-points, bands at 162 k-points): 12 s on 16 vCPUs (AMD EPYC).", "r²SCAN single point with density of states (10 atoms, 162 k-points, 1,296-point k-mesh for the density of states): 30 s on 4 vCPUs (AMD EPYC).", "r²SCAN+SOC single point with density of states (10 atoms, 162 k-points, 1,296-point k-mesh for the density of states): 38 s on 16 vCPUs (AMD EPYC).", "Together these used 40 vCPU-minutes."]}}